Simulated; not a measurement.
{"formula": "Pd3Au2Ge", "space_group": "Cmmm", "property": "optical response and colour of a metal", "method": {"name": "r²SCAN", "program": "dft", "known_error": "In our tests on 21 metals, its reflectance near 633 nm missed the measured one by 4 percentage points in the median, but by 19 to 28 in copper, TiN and AuAl₂, and in an earlier test by 38 in VN."}, "notes": ["The spectrum is that of independent particles, without local fields or spin–orbit coupling. The free electrons' damping isn't calculated, but taken as 0.1 eV. The transitions between bands are smeared by 0.1 eV, and their lifetimes, which would smooth peaks and dips, are left out.", "A reflectance is a flat surface's at normal incidence, and the colour is that of its mirror reflection in daylight. They and ε are means over polarisations. The film is free-standing and has that mean ε, and the sunlight is AM1.5G. The sphere is far smaller than the wavelength, and a value for a range is a mean over photon energy.", "r²SCAN puts the filled d bands of Au too high, so any transitions from them begin too low, in a true metal by some tenths of an eV.", "The lowest plasmon is taken as the first energy at which ε₁ rises through zero with an ε₂ under 2, or under 5 if that zero is sharp."], "structure": {"cell": {"a": 4.26, "b": 12.827, "c": 6.939}, "sites": [["Pd", "4k", 0, 0, 0.2594], ["Pd", "8n", 0, 0.3231, 0.2836], ["Au", "2b", 0.5, 0, 0], ["Au", "2c", 0.5, 0, 0.5], ["Au", "4i", 0, 0.1667, 0], ["Ge", "4j", 0, 0.1545, 0.5]], "relaxed_in": "r²SCAN", "starting_structure": "a calculated one from the Alexandria database"}, "values": {"unscreened_plasma_energy_of_free_electrons_eV": 5.21, "least_unscreened_plasma_energy_over_polarisations_eV": 4.71, "polarisation_of_plasmon_and_onset": "along c", "lowest_plasmon_eV": null, "interband_onset_eV": null, "reflectance_percent": {"450 nm": 49, "550 nm": 57, "633 nm": 60, "650 nm": 60}, "permittivity_at_633_nm": {"ε1": -6.5, "ε2": 16}, "interband_ε2": {"0.5 eV": 69, "0.75 eV": 43, "1 eV": 38, "1.25 eV": 25, "1.5 eV": 19, "2 eV": 15, "3 eV": 9.5, "5 eV": 6.8}, "plasmonic_quality_−ε1/ε2_at_633_nm": 0.41, "colour_CIELAB": {"L*": 80, "a*": 0, "b*": 7, "C*": 7}, "sunlight_absorbed_by_an_opaque_piece_percent": 35, "daylight_through_a_10_nm_film_percent": 31, "width_of_hyperbolic_range_eV": 0.0, "absorption_of_a_small_sphere_in_water_um2_per_um3": {"400 to 700 nm": 22, "700 to 1350 nm": 5.0}, "mean_interband_ε2_from_800_to_2500_nm": 36}, "ground_state": {"method": "r²SCAN", "program": "dft", "energy_above_hull_meV_per_atom": 80, "magnetic_order": "none"}, "notes_on_the_results": {"notes": ["The free electrons' plasma energy is 5.21 eV (5.1 along a, 4.7 along b and 5.8 along c). The plasmon is given for light polarised along c, where the crystal conducts best. That polarisation's ε₁ first rises through zero at 3.75 eV, but with an ε₂ of 7.0 that is too damped to count as a plasmon. That polarisation has no plasmon up to 24 eV.", "For light polarised along c, the ε₂ of the transitions between bands is already over 1 at 0.3 eV, the lowest energy that is looked at, so no onset is given.", "The absorption of a small sphere of it in water has no strong, clear peak between 0.5 and 5 eV, but rises to 57 μm² per μm³ by 5 eV. The sphere's plasmon needs ε₁ near −3.5 and a small ε₂.", "From 3.75 eV to 4.02 eV, ε₁ is negative for one polarisation and positive for another, and that is the widest of several such stretches. But to count as hyperbolic it has to be larger in size than ε₂ in both, and no such range is 0.05 eV wide. Within that stretch it comes nearest at 3.84 eV, where ε is −0.18 + 8.0i along a, −0.03 + 7.4i along b and 0.18 + 7.1i along c."]}, "run_times": {"this_property": ["r²SCAN single point with independent-particle optics (12 atoms, 320 k-points, 80-point k-mesh for the optics, 196 bands, k·p interpolation between the k-points): 4.2 min on 4 vCPUs (Intel Xeon)."]}}